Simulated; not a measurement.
{"material": "amorphous Ga₁O₁.₀₉N₀.₂₇ on GaN", "family": "amorphous insulators on GaN and silicon carbide", "design": {"channel": "GaN", "host": "Ga", "guest": null, "share": 0.3, "nitrogen": 0.2}, "what": "one cell of amorphous Ga₁O₁.₀₉N₀.₂₇", "formula": "Ga55N15O60", "method": "Quenched from the melt with the learned potential PET-MAD, which also gave the vibrations, and relaxed with its cell in r²SCAN (our DFT code). The gap with vibrations is from one snapshot, so its difference from the gap at rest is noisy. A gap is at Γ. It passes over one filled level for every 20 anions, and up to as many empty ones that are spread over fewer than ten atoms. The optical permittivity is from r²SCAN in VASP.", "check_against_measurements": {"summary": "Barriers for holes were compared with 18 photoemission values from three groups, mostly of simple oxides on GaN. A change of insulator within one group's values was 0.63 eV off, against 1.03 eV for predicting no change, but among the metal oxides alone it was hardly better than predicting no change. Barriers for electrons failed the same check (1.6 eV off, no better than no change), and oxynitrides, the interface's own dipole and the other properties are unchecked.", "properties": {"barrier for holes": {"bar": "missed, with an error in a change of 0.63 eV, where 0.5 was allowed and predicting no change gives 1.03", "least_change_taken_as_resolved": "0.65 eV"}}, "failed": {"barrier for electrons": "an error in a change of 1.63 eV, against a bar of 0.50 and 1.60 for predicting no change"}}, "known_limit": "Against 12 measured cases on GaN and SiC, ten of this method's conduction edges were within about 0.8 eV, as often high as low. MgO's was about 3 eV too low, and that of an oxide of Al and Ti 1.5 eV too high. So a change in the barrier for electrons between insulators was no better than predicting none.", "caveats": ["By our own rule, a cell is partly crystallised if its cations' strongest Bragg peak is over half a perfect crystal's. Glassy ones have 0.15 to 0.4 of it, and some lie between.", "The hybrid's gaps of these glasses can miss those of real films by about 2 eV either way. Silica's is 9.9 eV against a measured 8.9 (Afanas'ev and Stesmans, 2000), and MgO's barriers on GaN are 2.3 eV for holes and 0.1 for electrons, against a measured 1.2 and 2.8 (Supardan and colleagues, 2019)."], "quench_ps": 15.3, "partly_crystallised": false, "density_g_cm3": 5.061, "optical_permittivity_zz": 3.88, "gap_ev": {"r2scan": 2.204, "hse06": 3.223, "dielectric_dependent_pbe0": 4.017, "dielectric_dependent_pbe0_with_vibrations": 3.821}, "cations": {"Ga": {"anions_around": 4.309, "median_bond_angstrom": 1.896}}, "largest_force_left_ev_angstrom": 0.036, "structure_from_learned_potential": {"lattice_angstrom": [[11.798, 0.0, 0.0], [0.0, 11.798, 0.0], [0.0, 0.0, 11.798]], "sites_fractional": [["O", 0.8724, 0.6458, 0.6916], ["O", 0.9924, 0.4193, 0.2034], ["O", 0.5048, 0.6256, 0.146], ["O", 0.9104, 0.9543, 0.7471], ["Ga", 0.6179, 0.8905, 0.523], ["O", 0.9617, 0.1917, 0.6825], ["O", 0.2378, 0.0783, 0.0049], ["Ga", 0.5516, 0.038, 0.1193], ["O", 0.4022, 0.2921, 0.5948], ["Ga", 0.1229, 0.4544, 0.6628], ["Ga", 0.1787, 0.7486, 0.2149], ["Ga", 0.885, 0.7865, 0.4238], ["Ga", 0.7458, 0.8958, 0.2638], ["Ga", 0.2177, 0.7997, 0.8088], ["Ga", 0.1102, 0.9092, 0.4192], ["Ga", 0.5964, 0.7682, 0.7188], ["N", 0.91, 0.6242, 0.4001], ["O", 0.5599, 0.389, 0.1767], ["Ga", 0.3869, 0.7749, 0.6528], ["Ga", 0.2794, 0.2352, 0.6787], ["O", 0.701, 0.8717, 0.6629], ["O", 0.6357, 0.2899, 0.6433], ["O", 0.5048, 0.4881, 0.7182], ["O", 0.0421, 0.2123, 0.938], ["Ga", 0.6078, 0.0947, 0.3555], ["Ga", 0.4762, 0.0308, 0.7218], ["O", 0.7368, 0.8479, 0.4245], ["Ga", 0.9617, 0.871, 0.8762], ["O", 0.0169, 0.2523, 0.3961], ["O", 0.3382, 0.0879, 0.6558], ["O", 0.2827, 0.4648, 0.7012], ["Ga", 0.2741, 0.9403, 0.0747], ["O", 0.9873, 0.8275, 0.5337], ["O", 0.1422, 0.7686, 0.3627], ["Ga", 0.9971, 0.2766, 0.5494], ["Ga", 0.3095, 0.4586, 0.352], ["O", 0.0401, 0.9997, 0.3056], ["Ga", 0.5584, 0.624, 0.9658], ["N", 0.5215, 0.7475, 0.5667], ["O", 0.0254, 0.9571, 0.9838], ["Ga", 0.45, 0.8829, 0.9127], ["Ga", 0.6355, 0.1542, 0.9067], ["O", 0.4421, 0.7572, 0.3322], ["O", 0.2727, 0.2487, 0.8346], ["N", 0.7998, 0.3913, 0.7544], ["O", 0.0654, 0.4251, 0.8105], ["Ga", 0.1501, 0.3219, 0.8959], ["O", 0.6428, 0.6584, 0.8213], ["Ga", 0.9148, 0.4193, 0.8609], ["N", 0.2801, 0.4766, 0.1925], ["N", 0.986, 0.438, 0.5686], ["O", 0.2465, 0.8442, 0.6554], ["Ga", 0.3678, 0.1566, 0.9499], ["O", 0.4854, 0.1347, 0.8374], ["Ga", 0.804, 0.6761, 0.8359], ["O", 0.3778, 0.915, 0.1975], ["O", 0.4986, 0.1211, 0.2442], ["Ga", 0.0535, 0.1502, 0.2809], ["N", 0.5872, 0.2445, 0.4145], ["N", 0.4293, 0.5187, 0.9587], ["Ga", 0.3575, 0.5751, 0.097], ["Ga", 0.4073, 0.4476, 0.5992], ["Ga", 0.4832, 0.7842, 0.1681], ["O", 0.7852, 0.3918, 0.3455], ["O", 0.1568, 0.2985, 0.6097], ["O", 0.1488, 0.3827, 0.0372], ["O", 0.7432, 0.0553, 0.2927], ["Ga", 0.3744, 0.5352, 0.8115], ["Ga", 0.4966, 0.2794, 0.2733], ["O", 0.6463, 0.9665, 0.9005], ["N", 0.8936, 0.8195, 0.2579], ["Ga", 0.5299, 0.207, 0.5609], ["Ga", 0.9212, 0.6618, 0.2365], ["N", 0.6314, 0.5902, 0.3472], ["O", 0.155, 0.5001, 0.3748], ["O", 0.601, 0.322, 0.8983], ["Ga", 0.6232, 0.5355, 0.2004], ["Ga", 0.7124, 0.3297, 0.476], ["O", 0.7276, 0.4818, 0.5409], ["Ga", 0.3937, 0.9062, 0.3548], ["Ga", 0.0147, 0.0468, 0.6789], ["Ga", 0.1081, 0.0723, 0.9202], ["N", 0.9217, 0.201, 0.1877], ["O", 0.2743, 0.9519, 0.4422], ["O", 0.511, 0.7696, 0.9948], ["O", 0.742, 0.1265, 0.7879], ["Ga", 0.042, 0.555, 0.4668], ["O", 0.8262, 0.2419, 0.5332], ["O", 0.0648, 0.6408, 0.1733], ["O", 0.4377, 0.0052, 0.0122], ["Ga", 0.8513, 0.4909, 0.6362], ["Ga", 0.0105, 0.7245, 0.6518], ["O", 0.0635, 0.7725, 0.797], ["Ga", 0.9861, 0.9232, 0.1629], ["Ga", 0.7557, 0.9624, 0.7841], ["O", 0.2875, 0.862, 0.9301], ["N", 0.8155, 0.8175, 0.9035], ["O", 0.3026, 0.7165, 0.1274], ["Ga", 0.0158, 0.2918, 0.0853], ["O", 0.3293, 0.682, 0.7725], ["Ga", 0.8012, 0.2334, 0.6896], ["N", 0.6244, 0.8832, 0.155], ["O", 0.4016, 0.5267, 0.4651], ["N", 0.6585, 0.1435, 0.0627], ["O", 0.8874, 0.3678, 0.0061], ["O", 0.8785, 0.5675, 0.9176], ["O", 0.8409, 0.9738, 0.1032], ["O", 0.1502, 0.2237, 0.1858], ["O", 0.1416, 0.8834, 0.1442], ["Ga", 0.9111, 0.3222, 0.2961], ["Ga", 0.2393, 0.9888, 0.5956], ["Ga", 0.5155, 0.6547, 0.4282], ["O", 0.3518, 0.3107, 0.3208], ["Ga", 0.509, 0.3717, 0.0192], ["N", 0.4723, 0.8744, 0.7564], ["O", 0.1115, 0.6161, 0.6017], ["O", 0.096, 0.0229, 0.5439], ["O", 0.6594, 0.5198, 0.0294], ["O", 0.8033, 0.5769, 0.1789], ["N", 0.396, 0.2671, 0.0578], ["O", 0.1363, 0.0253, 0.7737], ["O", 0.5686, 0.0596, 0.6011], ["Ga", 0.2741, 0.314, 0.1476], ["Ga", 0.7244, 0.8899, 0.0192], ["O", 0.5351, 0.9625, 0.4074], ["Ga", 0.1226, 0.4987, 0.2102], ["Ga", 0.7913, 0.1226, 0.1444], ["Ga", 0.6304, 0.3938, 0.7624], ["Ga", 0.8159, 0.5014, 0.047], ["Ga", 0.7694, 0.5455, 0.3998]]}, "structure_after_r2scan": {"lattice_angstrom": [[11.65, 0.037, 0.067], [0.037, 12.067, 0.009], [0.067, 0.009, 11.68]], "sites_fractional": [["O", 0.8716, 0.6447, 0.6945], ["O", 0.9956, 0.4157, 0.2026], ["O", 0.5062, 0.6264, 0.1461], ["O", 0.9017, 0.9576, 0.756], ["Ga", 0.6173, 0.873, 0.5132], ["O", 0.956, 0.1912, 0.6805], ["O", 0.2377, 0.0771, 0.0024], ["Ga", 0.5545, 0.0317, 0.1191], ["O", 0.3997, 0.296, 0.5947], ["Ga", 0.1222, 0.4542, 0.6634], ["Ga", 0.1786, 0.7496, 0.2147], ["Ga", 0.8896, 0.7833, 0.4223], ["Ga", 0.7485, 0.8947, 0.2596], ["Ga", 0.2169, 0.7954, 0.812], ["Ga", 0.1127, 0.9133, 0.4189], ["Ga", 0.6026, 0.7793, 0.7259], ["N", 0.9119, 0.6249, 0.3986], ["O", 0.5563, 0.3902, 0.1754], ["Ga", 0.3891, 0.7795, 0.6539], ["Ga", 0.278, 0.2323, 0.6765], ["O", 0.7007, 0.8799, 0.6535], ["O", 0.6329, 0.2999, 0.6397], ["O", 0.5049, 0.4918, 0.7171], ["O", 0.0432, 0.2127, 0.9356], ["Ga", 0.6053, 0.0926, 0.3613], ["Ga", 0.4758, 0.035, 0.719], ["O", 0.7372, 0.8379, 0.4169], ["Ga", 0.9567, 0.8698, 0.8825], ["O", 0.0196, 0.2525, 0.3956], ["O", 0.3369, 0.089, 0.6523], ["O", 0.2813, 0.4692, 0.7033], ["Ga", 0.2742, 0.9419, 0.0733], ["O", 0.984, 0.8254, 0.538], ["O", 0.1425, 0.7749, 0.3631], ["Ga", 0.9976, 0.2795, 0.5494], ["Ga", 0.3114, 0.4545, 0.3511], ["O", 0.0442, 0.0006, 0.3011], ["Ga", 0.56, 0.626, 0.9686], ["N", 0.5251, 0.7435, 0.5694], ["O", 0.0239, 0.9644, 0.9795], ["Ga", 0.4522, 0.8831, 0.9118], ["Ga", 0.6324, 0.1717, 0.9085], ["O", 0.4447, 0.7599, 0.3363], ["O", 0.2765, 0.2465, 0.8338], ["N", 0.7983, 0.3916, 0.7535], ["O", 0.0658, 0.4206, 0.811], ["Ga", 0.1526, 0.3199, 0.8937], ["O", 0.6467, 0.666, 0.8242], ["Ga", 0.9138, 0.412, 0.8614], ["N", 0.2817, 0.4743, 0.1912], ["N", 0.9858, 0.438, 0.5689], ["O", 0.2453, 0.845, 0.6591], ["Ga", 0.3689, 0.1562, 0.9531], ["O", 0.4875, 0.1333, 0.8405], ["Ga", 0.8108, 0.6725, 0.8456], ["O", 0.3734, 0.9126, 0.2002], ["O", 0.5001, 0.1167, 0.2438], ["Ga", 0.0517, 0.1491, 0.2808], ["N", 0.5869, 0.2443, 0.41], ["N", 0.43, 0.5212, 0.9589], ["Ga", 0.3581, 0.5757, 0.0993], ["Ga", 0.4061, 0.4475, 0.6001], ["Ga", 0.4806, 0.783, 0.1684], ["O", 0.7846, 0.3958, 0.3411], ["O", 0.1558, 0.2998, 0.6109], ["O", 0.1519, 0.379, 0.0358], ["O", 0.741, 0.0501, 0.2946], ["Ga", 0.3746, 0.5401, 0.8112], ["Ga", 0.495, 0.2731, 0.2661], ["O", 0.6566, 0.9417, 0.8886], ["N", 0.8985, 0.8189, 0.2567], ["Ga", 0.5293, 0.2133, 0.5604], ["Ga", 0.9224, 0.665, 0.2328], ["N", 0.6303, 0.589, 0.3465], ["O", 0.156, 0.4995, 0.3758], ["O", 0.5969, 0.3276, 0.8976], ["Ga", 0.6219, 0.5328, 0.2002], ["Ga", 0.7093, 0.3344, 0.4712], ["O", 0.7284, 0.4832, 0.5392], ["Ga", 0.3912, 0.9052, 0.3583], ["Ga", 0.0037, 0.0475, 0.6778], ["Ga", 0.108, 0.0748, 0.9152], ["N", 0.9196, 0.2009, 0.19], ["O", 0.2727, 0.9515, 0.4499], ["O", 0.5071, 0.7683, 0.9942], ["O", 0.736, 0.137, 0.7865], ["Ga", 0.0408, 0.5542, 0.4681], ["O", 0.8251, 0.2481, 0.5279], ["O", 0.0691, 0.6398, 0.1737], ["O", 0.4388, 0.0021, 0.0125], ["Ga", 0.8501, 0.4939, 0.6378], ["Ga", 0.01, 0.7227, 0.653], ["O", 0.0609, 0.7755, 0.7973], ["Ga", 0.9879, 0.9224, 0.1609], ["Ga", 0.745, 0.9835, 0.7658], ["O", 0.2871, 0.8632, 0.9294], ["N", 0.8379, 0.7889, 0.9433], ["O", 0.3066, 0.7147, 0.1314], ["Ga", 0.0169, 0.2893, 0.0854], ["O", 0.3319, 0.6845, 0.7735], ["Ga", 0.7962, 0.2414, 0.6848], ["N", 0.624, 0.8812, 0.1527], ["O", 0.4019, 0.524, 0.4641], ["N", 0.6615, 0.1344, 0.0578], ["O", 0.8852, 0.3631, 0.0087], ["O", 0.8827, 0.5564, 0.916], ["O", 0.8412, 0.973, 0.107], ["O", 0.1498, 0.221, 0.1832], ["O", 0.1409, 0.8774, 0.1363], ["Ga", 0.9119, 0.3221, 0.2967], ["Ga", 0.2294, 0.9896, 0.6083], ["Ga", 0.5136, 0.6523, 0.4297], ["O", 0.3493, 0.3086, 0.319], ["Ga", 0.5012, 0.3771, 0.0189], ["N", 0.4726, 0.8806, 0.753], ["O", 0.1099, 0.6138, 0.6033], ["O", 0.0876, 0.0204, 0.5432], ["O", 0.6626, 0.522, 0.0299], ["O", 0.8078, 0.5758, 0.1808], ["N", 0.3985, 0.265, 0.0609], ["O", 0.1349, 0.0328, 0.7641], ["O", 0.5746, 0.0754, 0.6063], ["Ga", 0.2719, 0.3142, 0.1476], ["Ga", 0.7297, 0.8822, 0.0173], ["O", 0.5313, 0.963, 0.4162], ["Ga", 0.1226, 0.4996, 0.2119], ["Ga", 0.7921, 0.119, 0.146], ["Ga", 0.6298, 0.3999, 0.7609], ["Ga", 0.8206, 0.4989, 0.0497], ["Ga", 0.771, 0.5465, 0.397]]}, "run_times": ["r²SCAN and HSE06 on the channel's crystal in our DFT code (4 atoms): 11 s on 16 vCPUs (Intel Xeon).", "melt, quench and vibrations of the glass with PET-MAD, 6 runs (130 atoms): 6,587 to 6,992 s each on 4 vCPUs (AMD EPYC).", "r²SCAN relaxation of the glass in our DFT code, 6 runs (130 atoms): 190 to 612 s each on 16 vCPUs (AMD EPYC, Intel Xeon).", "levels of the glass in our DFT code, once with HSE06 and twice with dielectric-dependent PBE0, 6 runs (130 atoms): 542 to 1,882 s each on 16 vCPUs (AMD EPYC, Intel Xeon).", "melt and quench of the insulator on the channel with PET-MAD, 10 runs (311 atoms): 1,259 to 1,841 s each on 16 vCPUs (AMD EPYC).", "r²SCAN relaxation of the stack in our DFT code, 10 runs (401 atoms): 357 to 1,162 s each on 16 vCPUs (Intel Xeon)."]}